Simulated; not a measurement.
{"formula": "CdCrSnS4", "space_group": "Imma", "property": "Bader charges", "method": {"name": "r²SCAN, with Bader's analysis of the density", "program": "our DFT code", "known_error": "In our tests on over 100 crystals, our DFT code's and VASP's mean charges of an element differed by 0.01 e in the median, and by about 0.3 e at most, in perchlorates, where our DFT code's match a calculation with all the electrons."}, "notes": ["A Bader charge is not an oxidation state: in a salt it's usually smaller, and in an alloy it also counts how the atoms share the space.", "Our own script averages the atoms' charges, and gives any maximum of the density on a bond between two like atoms of a non-metal or metalloid to those atoms.", "Electrons between the atoms, as in an electride, count as an atom's unless the density has a maximum there.", "The values leave out spin–orbit coupling.", "The remaining notes are on the crystal's structure and ground state.", "Without a U, r²SCAN can turn an insulating sulfide or selenide with moments into a metal, as r²SCAN did GaV₄S₈ in our tests, though most such metals had no gap in HSE06 either.", "r²SCAN can give a metal moments that are too large, or that the real one lacks, and can choose the wrong order."], "structure": {"cell": {"a": 7.405, "b": 7.564, "c": 10.775}, "sites": [["Cd", "4e", 0, 0.25, 0.6297], ["Cr", "4c", 0.25, 0.25, 0.25], ["Sn", "4a", 0, 0, 0], ["S", "8h", 0, 0.0362, 0.2447], ["S", "8i", 0.2462, 0.25, 0.0278]], "relaxed_in": "r²SCAN", "starting_structure": "a calculated one from the Alexandria database"}, "values": {"mean_charges_e": {"Cd": 0.95, "Cr": 1.4, "Sn": 1.43, "S": -0.95}, "mean_basin_volumes_Å3": {"Cd": 21.1, "Cr": 10.1, "Sn": 17.1, "S": 25.7}}, "ground_state": {"method": "r²SCAN", "program": "our DFT code", "energy_above_hull_meV_per_atom": 67, "magnetic_order": "ferromagnetic"}, "run_times": {"this_property": ["Our DFT code, r²SCAN single point with Bader charges (14 atoms, 300 k-points, spin-polarised): 64 s on 16 vCPUs (Intel Xeon)."]}}